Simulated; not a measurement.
{"formula": "CsMnBr3", "space_group": "P6_3/mmc", "property": "relaxed structure and ground state", "method": {"name": "r²SCAN+U+rVV10 (U = 1.7 eV on Mn)", "program": "dft", "in_general": "The crystal is relaxed with density functional theory in a plane-wave PAW code, using r²SCAN+U+rVV10, with spin. That is r²SCAN, a meta-GGA functional, with the nonlocal rVV10 term for dispersion forces and Dudarev's U of 1.4 eV on Ti, 1 eV on V, 1 eV on Cr, 1.7 eV on Mn, 2.5 eV on Fe, 2.3 eV on Co, 2.4 eV on Ni, 2.7 eV on Mo and 3 eV on W. DFT starts from a learned potential's guess (PET-MAD or PET-OMat) where that lies near the starting structure, and from the starting structure too where the guess goes far. A few collinear magnetic orders are tried wherever a moment survives, and the relaxation keeps the starting symmetry unless such an order, or an order of the orbitals, lowers it. All this is at 0 K, for perfectly ordered crystals, without zero-point energy or spin–orbit coupling. Each U acts on the metal's d orbitals, made orthogonal to its neighbours' orbitals. Shinagawa et al. fitted the values to oxides' enthalpies and cathodes' voltages (2026, arXiv:2611.35542), and we refitted V's and Fe's to measured enthalpies, since theirs act on other orbitals and are too strong on these. With a U the d electrons can settle in several states, so the DFT code searches for the lowest within the cell. Where its orbitals have less symmetry than the crystal, the atoms are free to follow. Bonding puts some charge into orbitals that are formally empty, most often under 0.4 of an electron for each orbital and spin, but up to about 0.75 in those that point at the anions around trivalent or tetravalent Mn or Ni. So a d shell's printed occupations add up to more than its ion's count, by about 0.3 for a divalent ion in an oxide, 1 for a trivalent one, 2 for a tetravalent one, and 2 to 4.5 where it is formally empty.", "caveats": ["The reference energies of O₂, F₂, Cl₂ and each metal with a U, and most values of U, were fitted to measured formation enthalpies, which may have included this crystal's."]}, "values": {"volume_Å3_per_atom": 31.93, "density_g_per_cm3": 4.45, "formation_energy_eV_per_atom": -1.643, "band_gap_eV": 4.05, "least_direct_gap_eV": 4.05, "magnetic_order": "antiferromagnetic", "net_spin_moment_μB_per_formula_unit": 0.0, "largest_atomic_spin_moment_μB": 4.54}, "structure": {"cell": {"a": 7.566, "c": 6.44}, "sites": [["Cs", "2c", "1/3", "2/3", 0.25], ["Mn", "2a", 0, 0, 0], ["Br", "6h", 0.8358, 0.6716, 0.25]], "relaxed_in": "r²SCAN+U+rVV10 (U = 1.7 eV on Mn)", "starting_structure": "a measured one from the Crystallography Open Database", "before_relaxation": {"space_group": "P6_3/mmc", "cell": {"a": 7.618, "c": 6.519}, "sites": [["Cs", "2c", "1/3", "2/3", 0.25], ["Mn", "2a", 0, 0, 0], ["Br", "6h", 0.847, 0.694, 0.25]]}}, "measured": ["Measured at an unlisted temperature: a = 7.618 Å and c = 6.519 Å (Seifert and Dau, Zeitschrift für anorganische und allgemeine Chemie 391, 302, 1972; COD 1532232). The relaxed volume is 2.6% smaller. In the measured cell, the relaxed fractional coordinates put every atom within 0.15 Å of its measured place."], "notes_on_the_results": {"notes": ["Relaxed CsMnBr₃: space group P6_3/mmc, 10 atoms in the primitive cell, 31.93 Å³ per atom, 4.45 g/cm³", "Neighbours: Cs has 12 Br (6 at 3.78 and 6 at 3.91 Å) [CsBr₁₂ anticuboctahedron]. Mn has 6 Br at 2.69 Å [MnBr₆ octahedron]. Br has 2 Mn at 2.69 Å (74° apart) and 4 Cs (2 at 3.78 and 2 at 3.91 Å). The shortest Mn–Mn distance is 3.22 Å.", "Formation energy: −1.643 eV per atom, from bcc Cs (space group Im-3m), Mn's fitted energy and solid Br₂ (space group Cmce).", "Magnetism: antiferromagnetic, with no net moment. Spins are opposed in all of the Mn–Mn pairs at 3.22 Å. The spins form alternating (102) layers, 2.9 Å apart. The moments within atomic spheres, whose radii are about 0.4 of each atom's shortest bond and so grow with it, are Mn ±4.54 μB.", "This is the lowest state found from six collinear starts. On the structure relaxed from parallel spins, rougher runs with fewer k-points give the states these energies in meV per Mn, by the share of Mn–Mn pairs that are opposed: this order (all at 3.24 Å and 2/3 at 7.57 Å), −25; all at 3.24 Å and none at 7.57 Å, −24; half at 3.24 Å and 2/3 at 7.57 Å, −13.4; half at 3.24 Å and none at 7.57 Å, −12.7; parallel, 0. With each relaxed and with the full k-points, this state lies 25 meV per Mn below parallel spins. The list leaves out further states, from −1.3 up.", "Occupations of the d shells' natural orbitals, out of 1 for each spin, with U = 1.7 eV on Mn: Mn, majority 1.00 × 5 and minority 0.11 × 2, 0.03 × 3.", "Band gap (r²SCAN+U+rVV10): 4.05 eV, direct. That is in the zone of the magnetic cell, which is twice as large as the crystal's primitive cell and folds its bands."]}, "run_times": {"this_calculation": ["r²SCAN+U+rVV10 single point, 8 runs (spin-polarised): from 16 s (10 atoms, 3×3×3 k-mesh, light settings) to 50 s (20 atoms, 18 k-points, light settings) on 4 vCPUs, summing to 3.5 min.", "r²SCAN+U+rVV10 single point, 4 runs (20 atoms, spin-polarised): from 10 s (24 k-points, light settings) to 28 s (32 k-points, light settings) on 16 vCPUs (AMD EPYC), summing to 72 s.", "r²SCAN+U+rVV10 relaxation, 2 runs (spin-polarised): 61 s (20 atoms, 64 k-points, 4 steps) and 69 s (10 atoms, 36 k-points, 5 steps) on 16 vCPUs (AMD EPYC).", "r²SCAN+U+rVV10 single point with band energies, 2 runs (20 atoms, 64 k-points, spin-polarised): 26 s (bands at 15 k-points) and 36 s (bands at 36 k-points) on 16 vCPUs (AMD EPYC).", "Together these used 84 vCPU-minutes."]}}